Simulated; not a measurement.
{"formula": "Pb4ZrTi3O12", "space_group": "I4mm", "property": "self-trapping of a carrier as a small polaron", "of": {"carrier": "hole"}, "method": {"name": "r²SCAN supercell at one k-point, searched from several distortions in PBEsol, with the carrier's self-interaction avoided by taking its energy from an orbital of the distorted, neutral cell and its forces from a run with a twentieth of it, and corrected for the cell's size", "program": "VASP 6.6.1, with our DFT code for the permittivities, and pydefect 0.10.1 for the correction", "known_error": "In 34 cases in oxides and halides, of which only three were free holes, it agreed with measurement on whether a carrier traps itself."}, "notes": ["Only a few of the crystal's bonds and sites were distorted, so a trap elsewhere isn't ruled out.", "The values leave out spin–orbit coupling.", "The remaining notes are on the crystal's structure and ground state.", "The gap in r²SCAN is typically 20 to 30% too narrow, by our tests."], "structure": {"cell": {"a": 7.869, "c": 8.669}, "sites": [["Pb", "8c", 0.241, 0.241, 0], ["Zr", "2a", 0, 0, 0.2853], ["Ti", "2a", 0, 0, 0.7703], ["Ti", "4b", 0, 0.5, 0.2744], ["O", "2a", 0, 0, 0.0594], ["O", "2a", 0, 0, 0.5675], ["O", "4b", 0, 0.5, 0.0734], ["O", "8d", 0.2482, 0, 0.8185], ["O", "8d", 0.2601, 0, 0.3261]], "relaxed_in": "r²SCAN", "starting_structure": "an ordered model of a disordered alloy, made by putting other elements into a structure from the Materials Project or the Crystallography Open Database and relaxing it with the learned potential PET-OMat"}, "values": {"trapping_energy_eV": 0.0}, "ground_state": {"method": "r²SCAN", "program": "our DFT code", "energy_above_hull_meV_per_atom": 17, "magnetic_order": "none"}, "notes_on_the_results": {"notes": ["The supercell has 80 atoms, and its images lie 11.1 Å apart. In that cell, at one mean-value k-point, away from Γ, VASP relaxed six starting distortions with PBEsol, in which none bound the hole, and then the likeliest that hadn't stayed localised with r²SCAN. In r²SCAN, at that k-point, the undistorted cell's highest filled orbital is 65% on O and 32% on Pb, counting only what lies within spheres about the atoms.", "No self-trapped hole was found. Held on a single O (one with 2 Ti neighbours), it costs 0.34 eV more than a free hole at the valence-band top, and is on the verge of spreading out. So the trapping energy is given as 0. A large polaron, wider than the cell, isn't ruled out.", "A starting distortion around a single atom was calculated for O and Pb, and for no other element. A lower state may have been missed, since the starting structures covered three of the five sites of O."]}, "run_times": {"this_property": ["Our DFT code, r²SCAN single point (20 atoms, 32 k-points): 10 s on 4 vCPUs (AMD EPYC).", "Our DFT code, r²SCAN DFPT Γ-point phonons, permittivity and Born charges with their ground state (20 atoms, 75 k-points, 75-point k-mesh for the density and further k-points of its own for the field's response): 69 s on 16 vCPUs (AMD EPYC).", "Our DFT code, r²SCAN DFPT Γ-point phonons with their ground state (20 atoms, 6×6×6 k-mesh): 2.3 min on 16 vCPUs (AMD EPYC).", "pydefect, finite-size charge corrections, 4 runs: 4 to 6 s each on 4 vCPUs, summing to 21 s."]}}